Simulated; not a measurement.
{"formula": "Sn2O(CN2)", "space_group": "Pccn", "property": "surface energy and band edges", "of": {"face": "(0 1 0)", "termination": "half a plane of N, with half a plane of C at 0.90 Å, half a plane of N at 1.80 Å and Sn at 2.93 Å beneath it as cut"}, "method": {"name": "r²SCAN on a slab", "program": "dft"}, "notes": ["The cut isn't flat, but goes round some atoms.", "The cut breaks 13.2 Sn–N (2.23 to 2.42 Å) bonds per nm², for the two new faces together.", "The slab is bare and stoichiometric. A learned potential (PET-OMat) chose its cut and starting positions, from which r²SCAN relaxed it.", "The values leave out spin–orbit coupling.", "The remaining notes are on the crystal's structure and ground state.", "The gap in r²SCAN is typically 20 to 30% too narrow, by our tests."], "caution": "Some of these results are doubtful; see the notes after them.", "structure": {"cell": {"a": 5.46, "b": 13.506, "c": 5.561}, "sites": [["Sn", "8e", 0.0476, 0.1505, 0.4651], ["C", "4a", 0, 0, 0], ["O", "4c", 0.25, 0.25, 0.2504], ["N", "8e", 0.1231, 0.0665, 0.0874]], "relaxed_in": "r²SCAN", "starting_structure": "a calculated one from the Materials Cloud three-dimensional crystals database, as copied in the data set Massive Atomic Diversity", "slab": {"atoms": 24, "thickness_A": 13.5, "surface_cell": {"a": 5.46, "b": 5.56, "gamma": 90.0}}}, "values": {"surface_energy_J_per_m2": null, "ionisation_energy_eV": null, "electron_affinity_eV": null}, "ground_state": {"method": "r²SCAN", "program": "dft", "energy_above_hull_meV_per_atom": 78, "magnetic_order": "none"}, "notes_on_the_results": {"notes": ["More than 3.5 Å below the face, neighbouring atoms move 0.5 Å against each other as the slab relaxes, so it may no longer be a piece of this crystal. So its figures are unreliable, and none is given as a value."], "on_the_method": {"known_error": "None applies, since it gives no value."}}, "run_times": {"this_property": ["The learned potential PET-OMat, first guess at the structure, which DFT may not use (24 atoms): 12 s on 4 vCPUs (Intel Xeon).", "The learned potential PET-OMat, screening and relaxations of candidate slabs, 3 runs (at most 128 atoms): from 2.0 min (1 face) to 11 min (13 faces) on 16 vCPUs, summing to 17 min.", "r²SCAN relaxation in a fixed cell, 5 runs (cell with vacuum): from 24 s (72 atoms, 6 k-points, 6 steps) to 57 s (72 atoms, 6 k-points, 7 steps) on 16 vCPUs (AMD EPYC), summing to 3.3 min.", "r²SCAN single point, 4 runs (8 k-points, cell with vacuum): from 20 s (48 atoms) to 34 s (72 atoms) on 16 vCPUs (AMD EPYC), summing to 1.8 min.", "r²SCAN single point, 6 runs: from 20 s (24 atoms, 40 k-points) to 41 s (48 atoms, 3 k-points, cell with vacuum) on 4 vCPUs (AMD EPYC), summing to 2.7 min.", "r²SCAN single point with band energies, 2 runs (72 atoms, 8 k-points, bands at 18 k-points, cell with vacuum): 74 to 83 s each on 16 vCPUs (AMD EPYC).", "r²SCAN single point with band energies, 2 runs (24 atoms, bands at 1 k-point): 14 s (18 k-points) and 17 s (24 k-points) on 4 vCPUs (AMD EPYC).", "HSE06 single point with band energies (24 atoms, 24 k-points, bands at 3 k-points): 65 s on 16 vCPUs (AMD EPYC).", "HSE06 single point, 2 runs (48 atoms, 3 k-points, cell with vacuum): 49 to 70 s each on 16 vCPUs (AMD EPYC).", "Together these used 7.7 vCPU-hours.", "These runs were for 3 cuts of its faces together."]}}